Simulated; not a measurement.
{"formula": "YAg2Zn10", "space_group": "Fmmm", "property": "orbital make-up of the electronic states", "method": {"name": "r²SCAN, with Löwdin's projections of the states", "program": "our DFT code", "known_error": "In our tests on 61 crystals, our DFT code and VASP agreed within 0.05 eV on a centre and 1 point on a share nine times in ten, but another choice of orbitals often changes a share by 10 to 60% of itself, and typically moves a centre by 0.1 eV, or by 0.3 for an early metal's d and 0.7 for a metal's p."}, "notes": ["Our DFT code projects the states on free atoms' orbitals, made orthogonal by Löwdin's method, and our own script averages over energy, so counts and shares are approximate.", "A shell's centre is the mean energy of the middle 80% of its filled states, over all its element's atoms, and its marks are the means around their 10% and 90% points. Its count includes its share of the bonds, so a formally empty shell has one too.", "In our tests against measurement (in arXiv:1505.05245 and arXiv:2007.11150), r²SCAN put the d states of Zn and Cd 1.6 to 3.2 eV too high.", "Energies are from the Fermi level, and states are counted down to −12 eV, or −17 for Y 4d and Zn 3d. A shell may have gaps between its marks, so its centre is a mean and needn't be a level. Weight in a distant band can pull a mark far out, and the centre too.", "Densities of states are of both spins, and are converged to about 5%, except beside narrow peaks and in dips. Those at the Fermi level are averaged over about 0.1 eV, so beside a steep edge they take in its tail.", "The d shell of Y is wide enough to take in part of the neighbours' states, so its weight in the filled states and at the Fermi level can be too high."], "caution": "Some of these results are doubtful; see the notes after them.", "structure": {"cell": {"a": 5.298, "b": 12.381, "c": 12.635}, "sites": [["Y", "4a", 0, 0, 0], ["Ag", "8d", 0.25, 0, 0.25], ["Zn", "8e", 0.25, 0.25, 0], ["Zn", "16m", 0, 0.1095, 0.3949], ["Zn", "16m", 0, 0.1804, 0.1747]], "relaxed_in": "r²SCAN", "starting_structure": "a calculated one from the Alexandria database"}, "values": {"filled_shells": {"Y 4d": {"electrons_per_atom": 2.9, "centre_eV": -1.96, "lower_mark_eV": -6.6, "upper_mark_eV": -0.2}, "Ag 4d": {"electrons_per_atom": 9.8, "centre_eV": -5.48, "lower_mark_eV": -7.2, "upper_mark_eV": -4.2}, "Zn 3d": {"electrons_per_atom": 10.0, "centre_eV": -7.6, "lower_mark_eV": -8.3, "upper_mark_eV": -7.0}}, "states_at_the_fermi_level_per_eV_per_atom": 0.36, "mean_states_per_eV_per_atom_in_ranges_from_the_fermi_level": {"−1.5 to 0 eV": 0.36, "−0.3 to 0 eV": 0.34, "0 to 0.3 eV": 0.32, "0 to 1.5 eV": 0.24}, "shares_at_the_fermi_level_percent": {"Y 4d": 29, "Ag 4d": 3, "Zn 3d": 2, "the rest": 67}, "states_at_the_fermi_level_per_eV_per_atom_of_its_element": {"Y 4d": 1.33, "Ag 4d": 0.06, "Zn 3d": 0.008}}, "ground_state": {"method": "r²SCAN", "program": "our DFT code", "energy_above_hull_meV_per_atom": 61, "magnetic_order": "none"}, "notes_on_the_results": {"notes": ["Within 1.5 eV of the Fermi level the density of states, per eV and atom and averaged over about 0.1 eV, is highest (0.42) at −0.55 eV. Within 1.5 eV of the Fermi level it is lowest (0.19) at +0.55 eV.", "The rest of the states lies in shells that aren't named, such as most elements' outer s, or in no orbital, as between the atoms. At the Fermi level it is so large that the named shells are a poor description. Most metals' empty p shells aren't projected on, so their neighbours' counts and shares take in part of that weight."]}, "run_times": {"this_property": ["Our DFT code, r²SCAN single point with density of states (13 atoms, 8×8×8 k-mesh, 15×15×15 k-mesh for the density of states): 51 s on 16 vCPUs (AMD EPYC)."]}}